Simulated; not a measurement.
{"material": "amorphous SiO₂/largely crystalline HfO₂ with an oxide layer of 50% Li and 50% Sr", "family": "dipole layers between amorphous silica and largely crystalline hafnia", "design": {"dopant": "Sr", "codopant": "Li", "share": 50}, "added_cations_1e14_per_cm2": {"Li": 3.63, "Sr": 3.63}, "method": "Learned potentials made this structure. NEP89 quenched the two films, and PET-MAD relaxed them, and then, with every mass set to 25 u, melted the middle of the stack at 5000 K, held it at 3200 K for 4.5 ps, cooled it to 1400 K in 9 ps and then to 100 K, and relaxed it. r²SCAN at 500 eV (PAW, Γ point, dipole correction) then relaxed it for up to 12 steps, towards 0.12 eV/Å. Atoms tagged 0 stayed where the potentials put them, and those tagged 2 moved as one body. The undoped stacks' and crystalline oxides' values were calculated beforehand in the DFT code, with the same PAW files. A threshold shift is the vacuum step of a blank, which is the same stack with a layer of HfO₂, less this stack's.", "check_against_measurements": "This method missed its check: for six elements, differences between mean shifts were 0.32 V off, where 0.25 was allowed and predicting no change gives 0.44. That supports a large change's direction, and not its size. The other quantities are unchecked. No measured shift was compared for Li. Measured with Sr alone, in other stacks: the most negative of five caps of unknown dose (Kirsch et al., Applied Physics Letters, 2008), whose shifts were 0.25 to 0.6 V in size (Sivasubramani et al., VLSI Symposium 2007).", "limits": "There is no silicon channel, gate metal or fixed charge, and the layer was put at the interface by hand. The potentials have no explicit long-range electrostatics. PET-MAD's energies favour large dipoles more than r²SCAN's do, so it probably exaggerates differences between layers. The slab's free faces can set its gap. The melt's height is fixed by an assumed volume for each oxide, which the added thickness mostly repeats.", "note": "This is one small glass. Its step scatters from glass to glass by 0.6 to 1.2 V, depending on the layer, so only the mean of many is a prediction. A state's shares are as the DFT code divides it among the atoms, and another division would give other shares.", "zero_of_the_shifts": "The blank only adds HfO₂ to HfO₂, which should shift nothing, yet its vacuum step lies 0.26 ± 0.05 V from that of the stack with no layer, for an unknown cause. So the zero of these shifts is unsure by about that much, and those from the blank were mostly more negative than the measured ones.", "threshold_shift_of_all_cells_V": {"mean": -0.884, "standard_error": 0.082, "cells": 128, "mean_from_the_stack_with_no_layer": -0.619}, "r2SCAN": {"vacuum_step_hafnia_less_silica_eV": -0.781, "slab_gap_eV": 4.007, "highest_filled_state_shares": {"Si": 0.02, "O": 0.94, "Hf": 0.0, "Li": 0.02, "Sr": 0.02}, "lowest_empty_state_shares": {"Si": 0.0, "O": 0.43, "Hf": 0.51, "Li": 0.03, "Sr": 0.03}, "threshold_shift_V": -0.638, "largest_force_left_eV_per_angstrom": 0.073, "dopants": {"Li": {"effective_coordination_number": 2.86, "oxygen_bond_angstrom": 1.93, "share_of_its_oxygens_on_Si": 0.58, "share_of_its_oxygens_on_Hf": 0.58}, "Sr": {"effective_coordination_number": 5.46, "oxygen_bond_angstrom": 2.555, "share_of_its_oxygens_on_Si": 0.62, "share_of_its_oxygens_on_Hf": 0.44}}, "Si_O_Si_bridges": 42, "oxygens_on_one_Si": 13, "O_O_bonds": 0}, "structure_from_the_learned_potentials": {"cell_angstrom": [10.5, 10.5, 28.0], "elements": "Si O O Si Si Si Si O O Si Si O Si O O O O O O Si O O Si O O O O Si O Si O Si O O O O O O Si O O O Si O Si O Si Si O Si O Si Si O O Si O O O O O O O Si O Si O O O O O O O O O Hf Hf Hf O O O Hf O Hf O Hf O Hf Hf Hf O O O Hf O O Hf Hf O O Hf Hf O O O Hf O O Hf O O Hf O O O O O Hf Hf O O Hf O O Hf O O Hf Hf O O O O O O O O O O O Hf O O O Li O O Li O O Sr Sr O Sr O Sr Li Li", "tags": "00011000001101010111011001100101111101110100111110001101111001001010101012121222221222212211211211212121112211121121212211221222211121121121112211111111111111", "positions_angstrom": [[0.76, 0.581, 5.744], [4.452, 4.374, 7.91], [8.65, 3.185, 6.633], [4.628, 3.461, 11.83], [9.862, 4.716, 10.375], [4.683, 7.5, 6.443], [5.706, 1.906, 5.836], [0.191, 9.733, 6.451], [2.17, 0.05, 5.092], [8.631, 1.666, 6.044], [6.13, 7.13, 10.397], [4.48, 7.25, 10.246], [9.533, 9.768, 7.593], [9.651, 6.928, 12.994], [4.379, 6.017, 5.831], [10.156, 6.291, 10.494], [1.183, 1.844, 6.669], [2.088, 10.208, 10.782], [8.503, 4.318, 11.182], [0.557, 2.428, 11.973], [5.341, 3.475, 5.572], [5.828, 10.213, 9.097], [7.25, 4.751, 12.124], [3.704, 10.429, 7.347], [3.813, 7.754, 7.799], [4.457, 10.083, 11.331], [0.526, 3.849, 11.059], [9.352, 4.511, 7.237], [2.787, 3.875, 5.933], [7.061, 9.186, 15.411], [4.206, 8.718, 5.453], [4.337, 7.543, 15.871], [10.396, 9.914, 8.983], [6.273, 3.48, 11.725], [0.61, 2.935, 13.503], [6.906, 0.584, 11.506], [7.197, 1.58, 5.294], [6.601, 8.566, 10.976], [3.262, 4.292, 9.036], [7.582, 4.762, 13.68], [8.646, 0.603, 7.286], [3.915, 3.977, 10.468], [1.56, 3.396, 6.881], [2.054, 3.38, 8.426], [3.195, 7.247, 9.189], [1.662, 6.894, 12.202], [0.156, 7.19, 11.766], [3.246, 0.913, 11.014], [1.883, 8.14, 9.443], [7.62, 7.162, 7.592], [9.89, 1.242, 5.051], [4.726, 0.668, 8.377], [5.975, 10.035, 10.706], [4.413, 1.849, 11.959], [8.622, 8.436, 7.589], [0.961, 9.324, 10.068], [6.992, 6.803, 9.06], [3.799, 1.344, 9.508], [4.21, 4.194, 13.164], [9.582, 4.357, 8.833], [0.354, 4.46, 6.602], [10.488, 8.754, 11.262], [4.675, 0.869, 5.117], [4.265, 4.461, 6.286], [9.749, 1.522, 11.703], [3.661, 10.243, 5.721], [2.606, 5.762, 9.136], [8.454, 5.859, 7.008], [3.948, 6.676, 14.582], [5.608, 1.663, 7.454], [6.478, 6.062, 11.545], [6.298, 7.531, 6.705], [8.009, 7.89, 15.4], [6.466, 1.61, 22.947], [7.681, 1.418, 18.607], [5.028, 1.608, 21.421], [8.79, 3.207, 18.601], [10.283, 5.104, 21.417], [6.14, 10.357, 21.134], [8.911, 5.102, 22.885], [3.614, 6.864, 20.942], [10.278, 1.608, 21.418], [10.455, 3.029, 17.252], [5.025, 8.61, 21.427], [3.612, 10.362, 20.939], [7.613, 10.357, 22.519], [8.872, 3.348, 20.934], [8.992, 6.855, 18.848], [7.616, 6.856, 22.519], [7.616, 3.353, 22.517], [1.735, 6.762, 18.033], [7.123, 9.986, 14.001], [3.655, 8.614, 22.899], [9.743, 7.051, 14.969], [7.438, 10.225, 16.652], [8.866, 6.858, 20.934], [3.902, 10.468, 18.777], [6.348, 1.698, 16.952], [1.214, 8.609, 22.946], [9.921, 6.931, 17.105], [2.363, 6.858, 22.524], [0.796, 5.098, 17.344], [6.149, 3.356, 21.126], [10.081, 1.575, 19.328], [5.518, 8.652, 15.565], [3.923, 3.384, 18.705], [0.9, 3.356, 21.126], [6.472, 5.104, 22.947], [0.873, 1.29, 17.928], [5.105, 3.252, 17.154], [3.12, 8.458, 16.412], [2.365, 3.356, 22.52], [7.819, 3.311, 16.911], [10.071, 4.986, 19.094], [0.892, 6.858, 21.133], [0.656, 8.338, 15.237], [0.89, 10.359, 21.133], [8.584, 10.073, 18.527], [2.361, 10.359, 22.523], [8.907, 8.608, 22.889], [2.023, 10.013, 18.138], [5.718, 0.84, 13.414], [3.656, 1.609, 22.895], [3.621, 3.355, 20.938], [5.884, 6.851, 18.708], [6.141, 6.859, 21.135], [1.219, 5.106, 22.946], [10.277, 8.609, 21.419], [5.032, 5.106, 21.422], [4.825, 8.602, 19.257], [5.076, 6.552, 16.945], [10.06, 8.623, 19.254], [8.862, 10.359, 20.932], [4.728, 5.248, 19.338], [2.593, 1.804, 18.72], [6.467, 8.607, 22.949], [10.146, 10.282, 17.241], [5.001, 1.632, 19.357], [1.214, 1.612, 22.948], [6.316, 2.019, 14.911], [1.138, 8.455, 17.19], [0.233, 5.242, 15.382], [3.66, 5.107, 22.891], [8.906, 1.603, 22.892], [8.045, 2.176, 11.078], [7.449, 5.58, 18.688], [2.514, 4.248, 17.589], [4.034, 10.032, 15.721], [7.516, 8.264, 18.615], [4.152, 10.474, 13.993], [9.154, 3.191, 14.814], [2.002, 4.939, 13.559], [2.06, 1.941, 11.545], [5.579, 4.649, 15.171], [4.775, 0.421, 17.09], [3.364, 8.435, 12.856], [3.004, 6.45, 19.266], [8.839, 10.387, 12.02]]}, "structure_after_r2SCAN": {"cell_angstrom": [10.5, 10.5, 28.0], "elements": "Si O O Si Si Si Si O O Si Si O Si O O O O O O Si O O Si O O O O Si O Si O Si O O O O O O Si O O O Si O Si O Si Si O Si O Si Si O O Si O O O O O O O Si O Si O O O O O O O O O Hf Hf Hf O O O Hf O Hf O Hf O Hf Hf Hf O O O Hf O O Hf Hf O O Hf Hf O O O Hf O O Hf O O Hf O O O O O Hf Hf O O Hf O O Hf O O Hf Hf O O O O O O O O O O O Hf O O O Li O O Li O O Sr Sr O Sr O Sr Li Li", "tags": "00011000001101010111011001100101111101110100111110001101111001001010101012121222221222212211211211212121112211121121212211221222211121121121112211111111111111", "positions_angstrom": [[0.76, 0.581, 5.744], [4.452, 4.374, 7.91], [8.65, 3.185, 6.633], [4.534, 3.523, 11.867], [9.77, 4.778, 10.376], [4.683, 7.5, 6.443], [5.706, 1.906, 5.836], [0.191, 9.733, 6.451], [2.17, 0.05, 5.092], [8.631, 1.666, 6.044], [6.108, 7.171, 10.38], [4.452, 7.293, 10.243], [9.533, 9.768, 7.593], [9.195, 7.034, 12.812], [4.379, 6.017, 5.831], [10.025, 6.365, 10.436], [1.183, 1.844, 6.669], [2.06, 10.206, 10.812], [8.395, 4.388, 11.184], [0.434, 2.444, 11.9], [5.341, 3.475, 5.572], [5.814, 10.214, 9.098], [7.176, 4.844, 12.164], [3.704, 10.429, 7.347], [3.813, 7.754, 7.799], [4.455, 10.121, 11.352], [0.428, 3.966, 11.143], [9.352, 4.511, 7.237], [2.787, 3.875, 5.933], [6.378, 8.961, 15.377], [4.206, 8.718, 5.453], [3.632, 7.448, 15.799], [10.401, 9.936, 8.967], [6.186, 3.556, 11.874], [0.368, 2.789, 13.475], [6.863, 0.626, 11.511], [7.197, 1.58, 5.294], [6.612, 8.597, 10.932], [3.255, 4.303, 9.027], [7.513, 4.94, 13.736], [8.646, 0.603, 7.286], [3.93, 4.018, 10.449], [1.56, 3.396, 6.881], [2.054, 3.38, 8.426], [3.178, 7.258, 9.177], [1.344, 6.923, 12.325], [-0.108, 7.259, 11.767], [3.164, 0.964, 10.991], [1.871, 8.143, 9.486], [7.62, 7.162, 7.592], [9.89, 1.242, 5.051], [4.726, 0.668, 8.377], [5.968, 10.066, 10.711], [4.295, 1.908, 11.914], [8.622, 8.436, 7.589], [0.936, 9.338, 10.072], [6.974, 6.801, 9.056], [3.766, 1.336, 9.486], [3.991, 4.228, 13.16], [9.582, 4.357, 8.833], [0.354, 4.46, 6.602], [10.382, 8.83, 11.225], [4.675, 0.869, 5.117], [4.265, 4.461, 6.286], [9.669, 1.564, 11.438], [3.661, 10.243, 5.721], [2.591, 5.774, 9.119], [8.454, 5.859, 7.008], [3.432, 6.536, 14.507], [5.608, 1.663, 7.454], [6.376, 6.116, 11.557], [6.298, 7.531, 6.705], [7.192, 7.566, 15.345], [5.737, 1.545, 22.829], [7.016, 1.368, 18.454], [4.299, 1.544, 21.303], [8.117, 3.166, 18.474], [9.554, 5.039, 21.299], [5.411, 10.293, 21.016], [8.182, 5.038, 22.767], [2.885, 6.799, 20.824], [9.549, 1.543, 21.3], [9.8, 2.975, 17.131], [4.296, 8.545, 21.309], [2.883, 10.297, 20.821], [6.884, 10.292, 22.401], [8.143, 3.284, 20.816], [8.306, 6.774, 18.722], [6.887, 6.792, 22.402], [6.888, 3.289, 22.399], [1.004, 6.74, 17.911], [6.52, 9.72, 13.956], [2.926, 8.549, 22.781], [8.986, 6.827, 14.794], [6.765, 10.029, 16.585], [8.137, 6.794, 20.817], [3.199, 10.415, 18.645], [5.695, 1.608, 16.837], [0.485, 8.544, 22.828], [9.183, 6.76, 16.956], [1.634, 6.794, 22.406], [0.13, 5.054, 17.237], [5.42, 3.292, 21.008], [9.401, 1.505, 19.209], [4.79, 8.576, 15.499], [3.266, 3.322, 18.575], [0.171, 3.291, 21.008], [5.743, 5.04, 22.829], [0.197, 1.226, 17.81], [4.452, 3.164, 17.009], [2.348, 8.351, 16.163], [1.636, 3.292, 22.402], [7.181, 3.309, 16.78], [9.39, 4.915, 18.996], [0.163, 6.794, 21.015], [-0.241, 8.249, 15.129], [0.161, 10.295, 21.015], [7.902, 10.0, 18.422], [1.632, 10.295, 22.405], [8.178, 8.544, 22.772], [1.35, 9.954, 17.931], [5.338, 0.711, 13.362], [2.927, 1.544, 22.778], [2.892, 3.29, 20.82], [5.206, 6.802, 18.66], [5.412, 6.795, 21.018], [0.49, 5.041, 22.828], [9.548, 8.544, 21.301], [4.303, 5.041, 21.304], [4.11, 8.545, 19.142], [4.325, 6.506, 16.934], [9.363, 8.554, 19.114], [8.134, 10.294, 20.814], [4.051, 5.163, 19.233], [1.916, 1.742, 18.59], [5.738, 8.543, 22.831], [9.448, 10.235, 17.125], [4.313, 1.563, 19.235], [0.485, 1.547, 22.83], [5.908, 1.917, 14.831], [0.386, 8.402, 17.007], [-0.317, 5.151, 15.243], [2.931, 5.043, 22.773], [8.177, 1.538, 22.774], [7.908, 2.213, 11.082], [6.758, 5.506, 18.568], [1.851, 4.224, 17.516], [3.334, 9.996, 15.56], [6.822, 8.188, 18.556], [3.662, 10.491, 13.851], [8.822, 3.036, 14.766], [1.707, 4.897, 13.6], [1.942, 1.994, 11.44], [5.308, 4.69, 15.229], [4.113, 0.346, 16.964], [3.238, 8.332, 12.73], [2.33, 6.409, 19.096], [8.941, 10.377, 11.638]]}, "run_times": ["melt and quench of 2 cells with the learned potential PET-MAD, 64 runs (158 atoms): 2,682 to 5,552 s each on 4 vCPUs (AMD EPYC, Intel Xeon).", "r²SCAN relaxation, 128 runs (158 atoms): 75 to 1,528 s each on 16 vCPUs (AMD EPYC, Intel Xeon).", "HSE06 single point, 4 runs (158 atoms): 374 to 922 s each on 16 vCPUs (AMD EPYC, Intel Xeon)."]}